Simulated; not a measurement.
{"formula": "Tm2Co3Si5", "space_group": "C2/c", "property": "magnetic moments under pressure", "method": {"name": "r²SCAN, from cells of slightly less and more volume with the shape and atoms relaxed, at 0 K", "program": "our DFT code", "known_error": "In our tests of r²SCAN on three strongly magnetic metals, the net moment's fall with pressure was within 12% of the measured one in two of them, but three times too small in YFe₂, and in 29 crystals whose d ln m/d ln V was 1 or more, another meta-GGA found no magnetic order in half, and typically differed by a factor of two in the rest; none of those tests used our PAW files with 4f in the core."}, "notes": ["The remaining notes are on the crystal's structure and ground state.", "Tm is calculated as trivalent, with its 4f electrons held in the core, so their moment and levels are left out. Its PAW file is pslibrary's, regenerated with an added f projector that was set by agreement with VASP.", "r²SCAN can give a metal moments that are too large, or that the real one lacks, and can choose the wrong order."], "caution": "The crystal's structure or ground state is in some doubt; see the notes after the results.", "structure": {"cell": {"a": 10.591, "b": 11.284, "c": 5.427, "beta": 118.5}, "sites": [["Tm", "8f", 0.233, 0.1367, 0.235], ["Co", "4e", 0, 0.5037, 0.25], ["Co", "8f", 0.0988, 0.1387, 0.6274], ["Si", "4e", 0, 0.0121, 0.25], ["Si", "4e", 0, 0.2703, 0.25], ["Si", "4e", 0, 0.7138, 0.25], ["Si", "8f", 0.1638, 0.4014, 0.1657]], "relaxed_in": "r²SCAN", "starting_structure": "a calculated one from the Materials Project"}, "values": {"log_moment_slope_with_log_volume": 5.08, "hydrostatic_bulk_modulus_GPa": 154}, "ground_state": {"method": "r²SCAN", "program": "our DFT code", "energy_above_hull_meV_per_atom": 0, "magnetic_order_without_4f_moments": "ferromagnetic", "kind_of_order_is_decided_in_this_method": false}, "notes_on_the_results": {"notes": ["With 2% less and more volume (steps of 0.02 in ln V), and the shape and atoms relaxed, in the same magnetic order, the pressure changes by +3.22 and −2.94 GPa, which is a bulk modulus of 154 GPa. Each 1% of volume changes a by 0.31%, b by 0.30% and c by 0.40%, and the angles too.", "The integral of the spin density's size, which is 0.10 μB per atom, changes by −9.27% when squeezed and by +11.05% when stretched, so d ln m/d ln V is 5.08. The net moment changes by −0.055 and +0.067 μB per formula unit.", "The remaining notes are on the crystal's structure and ground state.", "The crystal's relaxation began in space group Ibam with 20 atoms in the primitive cell, and didn't keep that symmetry.", "The magnetic order is undecided, since an order that lay near or below parallel spins in rougher runs has no final run on this structure."]}, "run_times": {"this_property": ["Our DFT code, r²SCAN relaxation in a fixed cell, 11 runs (40 atoms, 225 k-points, spin-polarised): from 5.5 min (3 steps) to 13 min (6 steps) on 16 vCPUs (AMD EPYC), summing to 95 min."]}}